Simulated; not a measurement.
{"formula": "Cs4Na2BiSb", "space_group": "P-6m2", "property": "orbital make-up of the electronic states", "method": {"name": "r²SCAN+rVV10, with Löwdin's projections of the states", "program": "our DFT code", "known_error": "In our tests on 61 crystals, our DFT code and VASP agreed within 0.05 eV on a centre and 1 point on a share nine times in ten, but another choice of orbitals often changes a share by 10 to 60% of itself, and typically moves a centre by 0.1 eV, or by 0.3 for an early metal's d and 0.7 for a metal's p."}, "notes": ["Our DFT code projects the states on free atoms' orbitals, made orthogonal by Löwdin's method, and our own script averages over energy, so counts and shares are approximate.", "A shell's centre is the mean energy of the middle 80% of its filled states, over all its element's atoms, and its marks are the means around their 10% and 90% points. Its count includes its share of the bonds, so a formally empty shell has one too.", "Energies are from the valence-band top, and states are counted down to −17 eV. A shell may have gaps between its marks, so its centre is a mean and needn't be a level. Weight in a distant band can pull a mark far out, and the centre too.", "The shares of the highest filled and the lowest empty state are means over any states that are degenerate with them. Those within 0.3 eV can differ, since a flatter band nearby can outweigh that state.", "The empty d shell of Cs isn't projected on, so the other atoms' shares take in part of that weight.", "These states are calculated without spin–orbit coupling, which would split Bi 6p, Cs 5p and Sb 5p, and could mix or swap the make-up of the band edges.", "The remaining notes are on the crystal's structure and ground state.", "The ground state's two gaps alone don't show whether spin–orbit coupling has inverted the bands.", "Without spin–orbit coupling, the gap in r²SCAN+rVV10 of a compound of Pb, Bi or Po can be far wider than the real one, as it is in PbTe and Bi₂Te₃.", "With spin–orbit coupling a gap in r²SCAN+rVV10 is usually too narrow, unless the bands are inverted, so it needn't be nearer the real one than the gap without."], "caution": "Some of these results are doubtful; see the notes after them.", "structure": {"cell": {"a": 5.81, "c": 12.424}, "sites": [["Cs", "2g", 0, 0, 0.3378], ["Cs", "2h", "1/3", "2/3", 0.1665], ["Na", "1e", "2/3", "1/3", 0], ["Na", "1f", "2/3", "1/3", 0.5], ["Bi", "1a", 0, 0, 0], ["Sb", "1d", "1/3", "2/3", 0.5]], "relaxed_in": "r²SCAN+rVV10", "starting_structure": "a calculated one from the Open Quantum Materials Database"}, "values": {"filled_shells": {"Cs 5p": {"electrons_per_atom": 6.0, "centre_eV": -9.64, "lower_mark_eV": -10.1, "upper_mark_eV": -9.2}, "Bi 6s": {"electrons_per_atom": 1.8, "centre_eV": -8.89, "lower_mark_eV": -10.1, "upper_mark_eV": -8.7}, "Bi 6p": {"electrons_per_atom": 4.7, "centre_eV": -0.34, "lower_mark_eV": -1.0, "upper_mark_eV": -0.1}, "Sb 5s": {"electrons_per_atom": 1.8, "centre_eV": -7.21, "lower_mark_eV": -7.7, "upper_mark_eV": -7.2}, "Sb 5p": {"electrons_per_atom": 4.7, "centre_eV": -0.42, "lower_mark_eV": -1.0, "upper_mark_eV": -0.1}}, "shares_within_0.3_eV_of_the_valence_band_top_percent": {"Bi 6p": 48, "Sb 5p": 39, "the rest": 12}, "shares_within_0.3_eV_of_the_conduction_band_bottom_percent": {"Bi 6s": 9, "Sb 5s": 8, "Bi 6p": 6, "Sb 5p": 5, "the rest": 72}, "shares_of_the_highest_filled_state_percent": {"Bi 6p": 66, "Sb 5p": 27, "the rest": 6}, "shares_of_the_lowest_empty_state_percent": {"Bi 6s": 10, "Sb 5s": 10, "the rest": 80}}, "ground_state": {"method": "r²SCAN+rVV10", "program": "our DFT code", "energy_above_hull_meV_per_atom": 1, "magnetic_order": "none"}, "notes_on_the_results": {"notes": ["The highest energy at which Cs 5p holds most of the states is −9.15 eV, and the next band begins 0.35 eV above that.", "The rest of the states lies in shells that aren't named, such as most elements' outer s, or in no orbital, as between the atoms. At the conduction-band bottom it is so large that the named shells are a poor description. Most metals' empty p shells aren't projected on, so their neighbours' counts and shares take in part of that weight."]}, "run_times": {"this_property": ["Our DFT code, r²SCAN+rVV10 single point with density of states (8 atoms, 108 k-points, 605-point k-mesh for the density of states): 27 s on 16 vCPUs (Intel Xeon)."]}}